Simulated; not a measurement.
{"formula": "NbMn4Zn", "space_group": "F-43m", "property": "magnetic ground state among collinear orders", "method": {"name": "r²SCAN", "program": "dft", "known_error": "On metals of V to Ni other than oxides and halides in our tests, it told rightly whether a magnet has a net moment or is an antiferromagnet in 82 of 96, made strong magnets' net moments 14% too large on average, and gave moments to 13 of 22 that have no magnetic order. Its competing phases and elements may have used any of our builds. Put on one zero, their energies agreed within 0.13 meV per atom in nine of ten, but about one magnetic run in fifty ended in another state."}, "notes": ["The moments are spins alone, and a site's is that within a sphere whose radius is about 0.4 of its atom's shortest bond.", "Plain r²SCAN's moments in the antiferromagnetic metals that we tested were about right where the measured ones are large, but 1 to 2 μB too high where those are about 2 μB or less. Plain r²SCAN also gives moments, small or large, to many metals that have no magnetic order."], "caution": "Some of these results are doubtful; see the notes after them.", "values": {"magnetic_order": "antiferromagnetic", "kind_of_order_is_decided_in_this_method": true, "net_moment_μB_per_formula_unit": 0.0, "site_moments_μB": {"Mn": [2.5, -2.5], "Zn": [0.03, -0.03]}, "list_of_orders": [{"order": "the ground state's order (spins opposed in 2/3 of the Mn–Mn pairs at 2.40 Å, none at 2.46 Å and 2/3 at 4.21 Å)", "energy_meV_per_magnetic_atom": -214}, {"order": "spins opposed in 2/3 of the Mn–Mn pairs at 2.40 Å, 2/3 at 2.46 Å and 2/3 at 4.21 Å", "energy_meV_per_magnetic_atom": -148}, {"order": "spins opposed in 2/3 of the Mn–Mn pairs at 2.40 Å, 2/3 at 2.46 Å and 1/3 at 4.21 Å", "energy_meV_per_magnetic_atom": -118}, {"order": "Mn opposed to Nb (spins opposed in none of the Mn–Mn pairs at 2.40 Å, none at 2.46 Å, all of the Mn–Nb pairs at 2.85 Å and none of the Mn–Mn pairs at 4.21 Å) (0.8 μB on Nb)", "energy_meV_per_magnetic_atom": 0}]}, "structure": {"cell": {"a": 6.872}, "sites": [["Nb", "4a", 0, 0, 0], ["Mn", "16e", 0.6236, 0.6236, 0.6236], ["Zn", "4c", 0.25, 0.25, 0.25]], "relaxed_in": "r²SCAN", "starting_structure": "a calculated one from the Alexandria database"}, "ground_state": {"method": "r²SCAN", "program": "dft", "energy_above_hull_meV_per_atom": 132}, "notes_on_the_results": {"notes": ["By their coarse meshes of k-points, the list's energies can be several meV off.", "Spins are opposed in 2/3 of the Mn–Mn pairs at 2.40 Å and in none at 2.46 Å. The spins form (100) layers 1.7 Å apart, two up and two down.", "This is the lowest state found from 24 collinear starts. The list's distances and energies, per Mn, are from rougher runs with fewer k-points, on one structure close to the final one. With the two compared states relaxed and with the full k-points, this state lies 215 meV per Mn below the state that parallel spins led to. Some spins of a parallel start turned over by themselves, so there is no relaxed parallel state to compare with. The list leaves out further states, from −85 up.", "In its magnetic order, a distortion strains the crystal by up to 0.6% and shifts atoms by up to 0.03 Å, which is averaged out in the structure that is given."]}}